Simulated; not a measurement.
{"material": "amorphous Be₀.₆Nb₀.₄O₁.₆ on GaN", "family": "amorphous insulators on GaN and silicon carbide", "design": {"channel": "GaN", "host": "Be", "guest": "Nb", "share": 0.4, "nitrogen": 0}, "what": "one periodic stack of amorphous Be₀.₆Nb₀.₄O₁.₆ and GaN(0001), with two interfaces", "formula": "Be30Ga120Nb20H18N120O89", "method": "Quenched from the melt with the learned potential PET-MAD, and partly relaxed in r²SCAN with the channel's inner planes held. The barriers use this stack's line-up, HSE06 edges for the channel, and dielectric-dependent PBE0 edges for the vibrating glass. The channel is two mirrored halves, whose backs are capped with hydrogen and face each other across a gap.", "check_against_measurements": {"summary": "Barriers for holes were compared with 18 photoemission values from three groups, mostly of simple oxides on GaN. A change of insulator within one group's values was 0.63 eV off, against 1.03 eV for predicting no change, but among the metal oxides alone it was hardly better than predicting no change. Barriers for electrons failed the same check (1.6 eV off, no better than no change), and oxynitrides, the interface's own dipole and the other properties are unchecked.", "properties": {"barrier for holes": {"bar": "missed, with an error in a change of 0.63 eV, where 0.5 was allowed and predicting no change gives 1.03", "least_change_taken_as_resolved": "0.65 eV"}}, "failed": {"barrier for electrons": "an error in a change of 1.63 eV, against a bar of 0.50 and 1.60 for predicting no change"}}, "known_limit": "Against 12 measured cases on GaN and SiC, ten of this method's conduction edges were within about 0.8 eV, as often high as low. MgO's was about 3 eV too low, and that of an oxide of Al and Ti 1.5 eV too high. So a change in the barrier for electrons between insulators was no better than predicting none.", "caveats": ["By our own rule, a cell is partly crystallised if its cations' strongest Bragg peak is over half a perfect crystal's. Glassy ones have 0.15 to 0.4 of it, and some lie between.", "The hybrid's gaps of these glasses can miss those of real films by about 2 eV either way. Silica's is 9.9 eV against a measured 8.9 (Afanas'ev and Stesmans, 2000), and MgO's barriers on GaN are 2.3 eV for holes and 0.1 for electrons, against a measured 1.2 and 2.8 (Supardan and colleagues, 2019)."], "quench_ps": 14.4, "partly_crystallised": false, "strongest_bragg_peak_of_the_cations": 0.165, "barriers_ev": {"electrons": 1.166, "holes": 1.57}, "r2scan_gap_at_one_k_point_ev": 2.091, "largest_force_left_ev_angstrom": 0.068, "structure_from_learned_potential": {"lattice_angstrom": [[9.567, 5.524, 0.0], [-9.567, 5.524, 0.0], [0.0, 0.0, 48.095]], "sites_fractional": [["Ga", 0.997, 0.4978, 0.584], ["Ga", 0.1645, 0.8328, 0.5817], ["Ga", 0.9953, 0.0109, 0.5861], ["Ga", 0.1694, 0.3437, 0.5824], ["Ga", 0.3329, 0.6704, 0.5827], ["Ga", 0.3272, 0.1651, 0.582], ["Ga", 0.4976, 0.5006, 0.5833], ["Ga", 0.6658, 0.831, 0.5845], ["Ga", 0.4982, 0.0021, 0.5828], ["Ga", 0.6696, 0.3474, 0.5857], ["Ga", 0.8423, 0.6691, 0.5834], ["Ga", 0.8239, 0.1659, 0.5819], ["N", 0.1636, 0.6649, 0.5701], ["N", 0.333, 0.0015, 0.5691], ["N", 0.163, 0.1722, 0.5705], ["N", 0.3381, 0.5078, 0.5687], ["N", 0.5012, 0.8352, 0.5696], ["N", 0.4963, 0.3328, 0.5711], ["N", 0.6705, 0.6665, 0.5716], ["N", 0.8287, 0.9994, 0.5697], ["N", 0.6611, 0.1748, 0.5708], ["N", 0.8356, 0.5017, 0.5687], ["N", 0.0034, 0.847, 0.5709], ["N", 0.9952, 0.3305, 0.5698], ["Ga", 0.1659, 0.6656, 0.5294], ["Ga", 0.3339, 0.0003, 0.529], ["Ga", 0.1651, 0.1668, 0.5297], ["Ga", 0.3343, 0.5012, 0.5289], ["Ga", 0.5006, 0.8335, 0.5294], ["Ga", 0.5004, 0.3333, 0.53], ["Ga", 0.6676, 0.667, 0.5302], ["Ga", 0.8331, 0.9995, 0.5296], ["Ga", 0.6658, 0.1685, 0.5299], ["Ga", 0.8336, 0.4997, 0.5293], ["Ga", 0.0002, 0.8359, 0.53], ["Ga", 0.9992, 0.3331, 0.5295], ["N", 0.0, 0.5, 0.5161], ["N", 0.1667, 0.8333, 0.5161], ["N", 0.0, 0.0, 0.5161], ["N", 0.1667, 0.3333, 0.5161], ["N", 0.3333, 0.6667, 0.5161], ["N", 0.3333, 0.1667, 0.5161], ["N", 0.5, 0.5, 0.5161], ["N", 0.6667, 0.8333, 0.5161], ["N", 0.5, 0.0, 0.5161], ["N", 0.6667, 0.3333, 0.5161], ["N", 0.8333, 0.6667, 0.5161], ["N", 0.8333, 0.1667, 0.5161], ["Ga", 0.0, 0.5, 0.4754], ["Ga", 0.1667, 0.8333, 0.4754], ["Ga", 0.0, 0.0, 0.4754], ["Ga", 0.1667, 0.3333, 0.4754], ["Ga", 0.3333, 0.6667, 0.4754], ["Ga", 0.3333, 0.1667, 0.4754], ["Ga", 0.5, 0.5, 0.4754], ["Ga", 0.6667, 0.8333, 0.4754], ["Ga", 0.5, 0.0, 0.4754], ["Ga", 0.6667, 0.3333, 0.4754], ["Ga", 0.8333, 0.6667, 0.4754], ["Ga", 0.8333, 0.1667, 0.4754], ["N", 0.1667, 0.6667, 0.4621], ["N", 0.3333, 1.0, 0.4621], ["N", 0.1667, 0.1667, 0.4621], ["N", 0.3333, 0.5, 0.4621], ["N", 0.5, 0.8333, 0.4621], ["N", 0.5, 0.3333, 0.4621], ["N", 0.6667, 0.6667, 0.4621], ["N", 0.8333, 1.0, 0.4621], ["N", 0.6667, 0.1667, 0.4621], ["N", 0.8333, 0.5, 0.4621], ["N", 0.0, 0.8333, 0.4621], ["N", 1.0, 0.3333, 0.4621], ["Ga", 0.1667, 0.6667, 0.4214], ["Ga", 0.3333, 1.0, 0.4214], ["Ga", 0.1667, 0.1667, 0.4214], ["Ga", 0.3333, 0.5, 0.4214], ["Ga", 0.5, 0.8333, 0.4214], ["Ga", 0.5, 0.3333, 0.4214], ["Ga", 0.6667, 0.6667, 0.4214], ["Ga", 0.8333, 1.0, 0.4214], ["Ga", 0.6667, 0.1667, 0.4214], ["Ga", 0.8333, 0.5, 0.4214], ["Ga", 0.0, 0.8333, 0.4214], ["Ga", 1.0, 0.3333, 0.4214], ["N", 0.0, 0.5, 0.4081], ["N", 0.1667, 0.8333, 0.4081], ["N", 0.0, 0.0, 0.4081], ["N", 0.1667, 0.3333, 0.4081], ["N", 0.3333, 0.6667, 0.4081], ["N", 0.3333, 0.1667, 0.4081], ["N", 0.5, 0.5, 0.4081], ["N", 0.6667, 0.8333, 0.4081], ["N", 0.5, 0.0, 0.4081], ["N", 0.6667, 0.3333, 0.4081], ["N", 0.8333, 0.6667, 0.4081], ["N", 0.8333, 0.1667, 0.4081], ["Ga", 0.0, 0.5, 0.3674], ["Ga", 0.1667, 0.8333, 0.3674], ["Ga", 0.0, 0.0, 0.3674], ["Ga", 0.1667, 0.3333, 0.3674], ["Ga", 0.3333, 0.6667, 0.3674], ["Ga", 0.3333, 0.1667, 0.3674], ["Ga", 0.5, 0.5, 0.3674], ["Ga", 0.6667, 0.8333, 0.3674], ["Ga", 0.5, 0.0, 0.3674], ["Ga", 0.6667, 0.3333, 0.3674], ["Ga", 0.8333, 0.6667, 0.3674], ["Ga", 0.8333, 0.1667, 0.3674], ["N", 0.1667, 0.6667, 0.3541], ["N", 0.3333, 1.0, 0.3541], ["N", 0.1667, 0.1667, 0.3541], ["N", 0.3333, 0.5, 0.3541], ["N", 0.5, 0.8333, 0.3541], ["N", 0.5, 0.3333, 0.3541], ["N", 0.6667, 0.6667, 0.3541], ["N", 0.8333, 1.0, 0.3541], ["N", 0.6667, 0.1667, 0.3541], ["N", 0.8333, 0.5, 0.3541], ["N", 0.0, 0.8333, 0.3541], ["N", 1.0, 0.3333, 0.3541], ["H", 0.3333, 1.0, 0.3329], ["H", 0.1667, 0.1667, 0.3329], ["H", 0.3333, 0.5, 0.3329], ["H", 0.5, 0.8333, 0.3329], ["H", 0.6667, 0.6667, 0.3329], ["H", 0.6667, 0.1667, 0.3329], ["H", 0.8333, 0.5, 0.3329], ["H", 0.0, 0.8333, 0.3329], ["H", 1.0, 0.3333, 0.3329], ["Ga", 0.9942, 0.4962, 0.0012], ["Ga", 0.1655, 0.8294, 0.0009], ["Ga", 0.9964, 0.9976, 0.001], ["Ga", 0.1645, 0.3346, 0.9997], ["Ga", 0.3291, 0.6637, 0.0007], ["Ga", 0.326, 0.1605, 0.9994], ["Ga", 0.4992, 0.5033, 0.9995], ["Ga", 0.6618, 0.8311, 0.0041], ["Ga", 0.4945, 0.9948, 1.0], ["Ga", 0.6633, 0.3294, 0.0009], ["Ga", 0.8295, 0.6643, 0.9992], ["Ga", 0.8279, 0.1618, 0.0005], ["N", 0.1617, 0.6618, 0.0141], ["N", 0.3311, 0.9996, 0.0139], ["N", 0.1627, 0.1665, 0.0126], ["N", 0.333, 0.4992, 0.0133], ["N", 0.4941, 0.8295, 0.0144], ["N", 0.4931, 0.331, 0.0119], ["N", 0.6646, 0.664, 0.0144], ["N", 0.8313, 0.9982, 0.0147], ["N", 0.6616, 0.162, 0.0131], ["N", 0.8292, 0.4985, 0.0134], ["N", 0.9972, 0.8305, 0.0127], ["N", 0.9946, 0.3286, 0.0133], ["Ga", 0.1663, 0.6662, 0.0543], ["Ga", 0.3334, 0.0003, 0.0541], ["Ga", 0.1665, 0.167, 0.0537], ["Ga", 0.3339, 0.5002, 0.0539], ["Ga", 0.4986, 0.8329, 0.0546], ["Ga", 0.4987, 0.3331, 0.0533], ["Ga", 0.6665, 0.6655, 0.0544], ["Ga", 0.8337, 0.0003, 0.0547], ["Ga", 0.6659, 0.1657, 0.0539], ["Ga", 0.8331, 0.5003, 0.054], ["Ga", 0.9994, 0.8326, 0.0537], ["Ga", 0.9995, 0.3325, 0.0539], ["N", 0.0, 0.5, 0.0673], ["N", 0.1667, 0.8333, 0.0673], ["N", 0.0, 0.0, 0.0673], ["N", 0.1667, 0.3333, 0.0673], ["N", 0.3333, 0.6667, 0.0673], ["N", 0.3333, 0.1667, 0.0673], ["N", 0.5, 0.5, 0.0673], ["N", 0.6667, 0.8333, 0.0673], ["N", 0.5, 0.0, 0.0673], ["N", 0.6667, 0.3333, 0.0673], ["N", 0.8333, 0.6667, 0.0673], ["N", 0.8333, 0.1667, 0.0673], ["Ga", 0.0, 0.5, 0.108], ["Ga", 0.1667, 0.8333, 0.108], ["Ga", 0.0, 0.0, 0.108], ["Ga", 0.1667, 0.3333, 0.108], ["Ga", 0.3333, 0.6667, 0.108], ["Ga", 0.3333, 0.1667, 0.108], ["Ga", 0.5, 0.5, 0.108], ["Ga", 0.6667, 0.8333, 0.108], ["Ga", 0.5, 0.0, 0.108], ["Ga", 0.6667, 0.3333, 0.108], ["Ga", 0.8333, 0.6667, 0.108], ["Ga", 0.8333, 0.1667, 0.108], ["N", 0.1667, 0.6667, 0.1213], ["N", 0.3333, 1.0, 0.1213], ["N", 0.1667, 0.1667, 0.1213], ["N", 0.3333, 0.5, 0.1213], ["N", 0.5, 0.8333, 0.1213], ["N", 0.5, 0.3333, 0.1213], ["N", 0.6667, 0.6667, 0.1213], ["N", 0.8333, 1.0, 0.1213], ["N", 0.6667, 0.1667, 0.1213], ["N", 0.8333, 0.5, 0.1213], ["N", 0.0, 0.8333, 0.1213], ["N", 1.0, 0.3333, 0.1213], ["Ga", 0.1667, 0.6667, 0.162], ["Ga", 0.3333, 1.0, 0.162], ["Ga", 0.1667, 0.1667, 0.162], ["Ga", 0.3333, 0.5, 0.162], ["Ga", 0.5, 0.8333, 0.162], ["Ga", 0.5, 0.3333, 0.162], ["Ga", 0.6667, 0.6667, 0.162], ["Ga", 0.8333, 1.0, 0.162], ["Ga", 0.6667, 0.1667, 0.162], ["Ga", 0.8333, 0.5, 0.162], ["Ga", 0.0, 0.8333, 0.162], ["Ga", 1.0, 0.3333, 0.162], ["N", 0.0, 0.5, 0.1753], ["N", 0.1667, 0.8333, 0.1753], ["N", 0.0, 0.0, 0.1753], ["N", 0.1667, 0.3333, 0.1753], ["N", 0.3333, 0.6667, 0.1753], ["N", 0.3333, 0.1667, 0.1753], ["N", 0.5, 0.5, 0.1753], ["N", 0.6667, 0.8333, 0.1753], ["N", 0.5, 0.0, 0.1753], ["N", 0.6667, 0.3333, 0.1753], ["N", 0.8333, 0.6667, 0.1753], ["N", 0.8333, 0.1667, 0.1753], ["Ga", 0.0, 0.5, 0.216], ["Ga", 0.1667, 0.8333, 0.216], ["Ga", 0.0, 0.0, 0.216], ["Ga", 0.1667, 0.3333, 0.216], ["Ga", 0.3333, 0.6667, 0.216], ["Ga", 0.3333, 0.1667, 0.216], ["Ga", 0.5, 0.5, 0.216], ["Ga", 0.6667, 0.8333, 0.216], ["Ga", 0.5, 0.0, 0.216], ["Ga", 0.6667, 0.3333, 0.216], ["Ga", 0.8333, 0.6667, 0.216], ["Ga", 0.8333, 0.1667, 0.216], ["N", 0.1667, 0.6667, 0.2293], ["N", 0.3333, 1.0, 0.2293], ["N", 0.1667, 0.1667, 0.2293], ["N", 0.3333, 0.5, 0.2293], ["N", 0.5, 0.8333, 0.2293], ["N", 0.5, 0.3333, 0.2293], ["N", 0.6667, 0.6667, 0.2293], ["N", 0.8333, 1.0, 0.2293], ["N", 0.6667, 0.1667, 0.2293], ["N", 0.8333, 0.5, 0.2293], ["N", 0.0, 0.8333, 0.2293], ["N", 1.0, 0.3333, 0.2293], ["H", 0.3333, 1.0, 0.2505], ["H", 0.1667, 0.1667, 0.2505], ["H", 0.3333, 0.5, 0.2505], ["H", 0.5, 0.8333, 0.2505], ["H", 0.6667, 0.6667, 0.2505], ["H", 0.6667, 0.1667, 0.2505], ["H", 0.8333, 0.5, 0.2505], ["H", 0.0, 0.8333, 0.2505], ["H", 1.0, 0.3333, 0.2505], ["Nb", 0.0563, 0.1909, 0.8949], ["Be", 0.6731, 0.7708, 0.6521], ["O", 0.5325, 0.5357, 0.96], ["Nb", 0.4296, 0.3149, 0.6947], ["O", 0.7967, 0.9036, 0.6705], ["O", 0.9187, 0.6705, 0.617], ["Be", 0.8215, 0.0448, 0.8202], ["Be", 0.1506, 0.1643, 0.7368], ["O", 0.8373, 0.7241, 0.8666], ["O", 0.3053, 0.6554, 0.9623], ["O", 0.7775, 0.5764, 0.7646], ["O", 0.595, 0.1779, 0.8372], ["O", 0.3103, 0.5417, 0.7191], ["Nb", 0.1424, 0.5242, 0.7302], ["Be", 0.6722, 0.6953, 0.9524], ["O", 0.0689, 0.6461, 0.8146], ["Be", 0.7311, 0.5607, 0.6769], ["Nb", 0.3416, 0.8144, 0.9377], ["O", 0.8524, 0.0415, 0.9056], ["O", 0.8815, 0.225, 0.83], ["O", 0.0377, 0.3434, 0.7103], ["Be", 0.591, 0.2031, 0.7386], ["Be", 0.6165, 0.4919, 0.6372], ["O", 0.9889, 0.0621, 0.7386], ["O", 0.3001, 0.631, 0.7966], ["O", 0.584, 0.0733, 0.7538], ["O", 0.1852, 0.2055, 0.9192], ["O", 0.4717, 0.8422, 0.9115], ["O", 0.0345, 0.9847, 0.8879], ["O", 0.1642, 0.3587, 0.8116], ["O", 0.5063, 0.7792, 0.7633], ["O", 0.7633, 0.7841, 0.9228], ["O", 0.4727, 0.1695, 0.7149], ["O", 0.095, 0.4495, 0.7649], ["Be", 0.2384, 0.3614, 0.8391], ["O", 0.1883, 0.1892, 0.7678], ["Be", 0.0734, 0.4183, 0.6365], ["O", 0.1964, 0.8965, 0.7189], ["O", 0.9952, 0.2681, 0.6523], ["O", 0.5041, 0.9735, 0.6213], ["Be", 0.7581, 0.4296, 0.769], ["O", 0.2359, 0.7165, 0.7483], ["Be", 0.918, 0.1449, 0.6325], ["O", 0.7827, 0.124, 0.6196], ["Nb", 0.1215, 0.4806, 0.9401], ["O", 0.2705, 0.9476, 0.9178], ["O", 0.3178, 0.889, 0.6635], ["Nb", 0.8189, 0.9752, 0.9442], ["Be", 0.36, 0.8436, 0.6317], ["O", 0.2884, 0.124, 0.9612], ["O", 0.0271, 0.0984, 0.6808], ["O", 0.8978, 0.7386, 0.8088], ["O", 0.6615, 0.8466, 0.623], ["O", 0.6603, 0.3286, 0.963], ["Be", 0.9065, 0.6983, 0.7776], ["O", 0.9721, 0.9906, 0.9618], ["O", 0.0958, 0.7786, 0.8606], ["Be", 0.024, 0.1022, 0.7716], ["Be", 0.3088, 0.2152, 0.9349], ["Be", 0.2154, 0.4675, 0.7867], ["O", 0.9035, 0.4735, 0.8524], ["O", 0.3254, 0.3726, 0.6688], ["Be", 0.8347, 0.6802, 0.9284], ["O", 0.8082, 0.1161, 0.9627], ["O", 0.1869, 0.839, 0.9634], ["Nb", 0.6061, 0.4273, 0.94], ["Be", 0.8927, 0.7105, 0.6463], ["O", 0.1363, 0.2648, 0.8621], ["Be", 0.3881, 0.4851, 0.7366], ["Be", 0.1159, 0.7519, 0.7367], ["Nb", 0.8502, 0.9966, 0.7071], ["O", 0.4507, 0.2987, 0.9218], ["O", 0.7814, 0.5857, 0.7077], ["O", 0.0191, 0.8761, 0.6547], ["Be", 0.9141, 0.5885, 0.6965], ["O", 0.9873, 0.7434, 0.9185], ["Nb", 0.2057, 0.7337, 0.7888], ["O", 0.466, 0.949, 0.963], ["Be", 0.2378, 0.9777, 0.9492], ["Nb", 0.917, 0.6528, 0.8391], ["Nb", 0.7932, 0.8608, 0.8777], ["Nb", 0.5847, 0.919, 0.7383], ["Be", 0.5013, 0.8272, 0.8811], ["O", 0.5797, 0.4142, 0.6706], ["O", 0.6976, 0.4244, 0.6214], ["O", 0.4861, 0.4974, 0.6223], ["O", 0.7921, 0.6546, 0.9616], ["Nb", 0.3635, 0.5536, 0.6444], ["O", 0.8428, 0.9788, 0.8484], ["O", 0.8853, 0.5757, 0.6645], ["O", 0.4481, 0.3298, 0.7946], ["O", 0.3472, 0.6953, 0.6222], ["O", 0.3498, 0.4699, 0.7683], ["Nb", 0.2108, 0.9762, 0.6445], ["O", 0.0581, 0.7593, 0.7665], ["O", 0.4968, 0.4445, 0.7238], ["Be", 0.6482, 0.9809, 0.6252], ["O", 0.8029, 0.3718, 0.7932], ["O", 0.5095, 0.6821, 0.6641], ["Nb", 0.1046, 0.8643, 0.894], ["O", 0.5544, 0.6341, 0.803], ["O", 0.3435, 0.9107, 0.8027], ["O", 0.189, 0.498, 0.6645], ["O", 0.4524, 0.8896, 0.858], ["O", 0.7523, 0.0839, 0.7117], ["O", 0.2747, 0.1183, 0.6194], ["O", 0.2374, 0.2542, 0.7129], ["O", 0.9424, 0.0996, 0.7969], ["Nb", 0.3545, 0.978, 0.6996], ["O", 0.9764, 0.0469, 0.6244], ["Nb", 0.7862, 0.3266, 0.8295], ["Be", 0.3222, 0.3181, 0.7782], ["O", 0.6054, 0.7779, 0.875], ["O", 0.2226, 0.8493, 0.6188], ["Be", 0.9502, 0.9772, 0.6555], ["O", 0.7328, 0.5308, 0.9142], ["O", 0.4587, 0.8891, 0.7091], ["O", 0.3117, 0.1054, 0.6754], ["O", 0.3956, 0.4311, 0.8444], ["O", 0.6841, 0.3558, 0.7426], ["O", 0.0364, 0.3381, 0.9116], ["Be", 0.8703, 0.5163, 0.6319], ["Be", 0.0107, 0.2427, 0.8118], ["Be", 0.446, 0.6456, 0.7834], ["O", 0.7076, 0.4893, 0.8323], ["O", 0.1776, 0.3756, 0.9624], ["O", 0.6653, 0.8235, 0.9654], ["O", 0.1909, 0.6443, 0.9179], ["O", 0.6562, 0.9785, 0.8134], ["O", 0.9911, 0.4848, 0.9626], ["Be", 0.7112, 0.5113, 0.7348], ["O", 0.7171, 0.8505, 0.7287], ["O", 0.1925, 0.4113, 0.6176], ["Nb", 0.5082, 0.9876, 0.8259], ["Nb", 0.5367, 0.4776, 0.819], ["Nb", 0.1286, 0.3038, 0.6823], ["O", 0.7255, 0.6563, 0.6511], ["O", 0.0368, 0.6137, 0.7157], ["O", 0.9767, 0.4668, 0.6219]]}, "structure_after_r2scan": {"lattice_angstrom": [[9.567, 5.524, 0.0], [-9.567, 5.524, 0.0], [0.0, 0.0, 48.095]], "sites_fractional": [["Ga", 0.9985, 0.495, 0.5839], ["Ga", 0.1661, 0.8303, 0.5818], ["Ga", 0.9964, 0.007, 0.5859], ["Ga", 0.1711, 0.3412, 0.5823], ["Ga", 0.3351, 0.6684, 0.5828], ["Ga", 0.3278, 0.162, 0.5821], ["Ga", 0.4993, 0.4984, 0.5832], ["Ga", 0.6677, 0.8286, 0.5843], ["Ga", 0.5, 0.9996, 0.5829], ["Ga", 0.6706, 0.3442, 0.5853], ["Ga", 0.8444, 0.666, 0.5834], ["Ga", 0.8257, 0.1636, 0.5821], ["N", 0.1653, 0.6627, 0.5701], ["N", 0.3345, 0.9993, 0.5693], ["N", 0.1644, 0.1697, 0.5705], ["N", 0.3399, 0.5062, 0.5688], ["N", 0.5029, 0.8333, 0.5695], ["N", 0.497, 0.3303, 0.5711], ["N", 0.6722, 0.6641, 0.5716], ["N", 0.8302, 0.9973, 0.5697], ["N", 0.6628, 0.1723, 0.5708], ["N", 0.837, 0.4988, 0.5685], ["N", 0.0049, 0.844, 0.5709], ["N", 0.9971, 0.3281, 0.5698], ["Ga", 0.1661, 0.6653, 0.5295], ["Ga", 0.3341, 0.0001, 0.529], ["Ga", 0.1653, 0.1666, 0.5298], ["Ga", 0.3346, 0.5012, 0.5289], ["Ga", 0.5007, 0.8332, 0.5294], ["Ga", 0.5003, 0.333, 0.5299], ["Ga", 0.6678, 0.6668, 0.5302], ["Ga", 0.8332, 0.9993, 0.5296], ["Ga", 0.666, 0.1682, 0.5299], ["Ga", 0.8338, 0.4994, 0.5291], ["Ga", 0.0005, 0.8356, 0.53], ["Ga", 0.9994, 0.3327, 0.5295], ["N", 0.0, 0.5, 0.5161], ["N", 0.1667, 0.8333, 0.5161], ["N", 0.0, 0.0, 0.5161], ["N", 0.1667, 0.3333, 0.5161], ["N", 0.3333, 0.6667, 0.5161], ["N", 0.3333, 0.1667, 0.5161], ["N", 0.5, 0.5, 0.5161], ["N", 0.6667, 0.8333, 0.5161], ["N", 0.5, 0.0, 0.5161], ["N", 0.6667, 0.3333, 0.5161], ["N", 0.8333, 0.6667, 0.5161], ["N", 0.8333, 0.1667, 0.5161], ["Ga", 0.0, 0.5, 0.4754], ["Ga", 0.1667, 0.8333, 0.4754], ["Ga", 0.0, 0.0, 0.4754], ["Ga", 0.1667, 0.3333, 0.4754], ["Ga", 0.3333, 0.6667, 0.4754], ["Ga", 0.3333, 0.1667, 0.4754], ["Ga", 0.5, 0.5, 0.4754], ["Ga", 0.6667, 0.8333, 0.4754], ["Ga", 0.5, 0.0, 0.4754], ["Ga", 0.6667, 0.3333, 0.4754], ["Ga", 0.8333, 0.6667, 0.4754], ["Ga", 0.8333, 0.1667, 0.4754], ["N", 0.1667, 0.6667, 0.4621], ["N", 0.3333, 1.0, 0.4621], ["N", 0.1667, 0.1667, 0.4621], ["N", 0.3333, 0.5, 0.4621], ["N", 0.5, 0.8333, 0.4621], ["N", 0.5, 0.3333, 0.4621], ["N", 0.6667, 0.6667, 0.4621], ["N", 0.8333, 1.0, 0.4621], ["N", 0.6667, 0.1667, 0.4621], ["N", 0.8333, 0.5, 0.4621], ["N", 0.0, 0.8333, 0.4621], ["N", 1.0, 0.3333, 0.4621], ["Ga", 0.1667, 0.6667, 0.4214], ["Ga", 0.3333, 1.0, 0.4214], ["Ga", 0.1667, 0.1667, 0.4214], ["Ga", 0.3333, 0.5, 0.4214], ["Ga", 0.5, 0.8333, 0.4214], ["Ga", 0.5, 0.3333, 0.4214], ["Ga", 0.6667, 0.6667, 0.4214], ["Ga", 0.8333, 1.0, 0.4214], ["Ga", 0.6667, 0.1667, 0.4214], ["Ga", 0.8333, 0.5, 0.4214], ["Ga", 0.0, 0.8333, 0.4214], ["Ga", 1.0, 0.3333, 0.4214], ["N", 0.0, 0.5, 0.4081], ["N", 0.1667, 0.8333, 0.4081], ["N", 0.0, 0.0, 0.4081], ["N", 0.1667, 0.3333, 0.4081], ["N", 0.3333, 0.6667, 0.4081], ["N", 0.3333, 0.1667, 0.4081], ["N", 0.5, 0.5, 0.4081], ["N", 0.6667, 0.8333, 0.4081], ["N", 0.5, 0.0, 0.4081], ["N", 0.6667, 0.3333, 0.4081], ["N", 0.8333, 0.6667, 0.4081], ["N", 0.8333, 0.1667, 0.4081], ["Ga", 0.0, 0.5, 0.3674], ["Ga", 0.1667, 0.8333, 0.3674], ["Ga", 0.0, 0.0, 0.3674], ["Ga", 0.1667, 0.3333, 0.3674], ["Ga", 0.3333, 0.6667, 0.3674], ["Ga", 0.3333, 0.1667, 0.3674], ["Ga", 0.5, 0.5, 0.3674], ["Ga", 0.6667, 0.8333, 0.3674], ["Ga", 0.5, 0.0, 0.3674], ["Ga", 0.6667, 0.3333, 0.3674], ["Ga", 0.8333, 0.6667, 0.3674], ["Ga", 0.8333, 0.1667, 0.3674], ["N", 0.1667, 0.6667, 0.3541], ["N", 0.3333, 1.0, 0.3541], ["N", 0.1667, 0.1667, 0.3541], ["N", 0.3333, 0.5, 0.3541], ["N", 0.5, 0.8333, 0.3541], ["N", 0.5, 0.3333, 0.3541], ["N", 0.6667, 0.6667, 0.3541], ["N", 0.8333, 1.0, 0.3541], ["N", 0.6667, 0.1667, 0.3541], ["N", 0.8333, 0.5, 0.3541], ["N", 0.0, 0.8333, 0.3541], ["N", 1.0, 0.3333, 0.3541], ["H", 0.3333, 1.0, 0.3329], ["H", 0.1667, 0.1667, 0.3329], ["H", 0.3333, 0.5, 0.3329], ["H", 0.5, 0.8333, 0.3329], ["H", 0.6667, 0.6667, 0.3329], ["H", 0.6667, 0.1667, 0.3329], ["H", 0.8333, 0.5, 0.3329], ["H", 0.0, 0.8333, 0.3329], ["H", 1.0, 0.3333, 0.3329], ["Ga", 0.997, 0.4981, 0.0009], ["Ga", 0.1687, 0.8316, 0.0006], ["Ga", 0.9992, 0.9997, 0.0007], ["Ga", 0.1679, 0.3374, 0.9994], ["Ga", 0.3324, 0.6659, 0.0003], ["Ga", 0.3296, 0.163, 0.9992], ["Ga", 0.5025, 0.5051, 0.9991], ["Ga", 0.6646, 0.8331, 0.0037], ["Ga", 0.4971, 0.9969, 0.9999], ["Ga", 0.6663, 0.3313, 0.0008], ["Ga", 0.8325, 0.6662, 0.9991], ["Ga", 0.8302, 0.1632, 0.0002], ["N", 0.1648, 0.6637, 0.0138], ["N", 0.3338, 0.0016, 0.0139], ["N", 0.1656, 0.1685, 0.0124], ["N", 0.3365, 0.5016, 0.0133], ["N", 0.497, 0.8317, 0.0142], ["N", 0.4966, 0.3333, 0.0118], ["N", 0.6674, 0.666, 0.0142], ["N", 0.834, 0.9998, 0.0146], ["N", 0.6644, 0.1638, 0.0131], ["N", 0.8324, 0.5005, 0.0134], ["N", 0.0002, 0.8326, 0.0126], ["N", 0.9972, 0.3304, 0.013], ["Ga", 0.1666, 0.6664, 0.0541], ["Ga", 0.3337, 0.0006, 0.054], ["Ga", 0.1668, 0.1673, 0.0536], ["Ga", 0.3344, 0.5005, 0.0538], ["Ga", 0.4989, 0.8331, 0.0545], ["Ga", 0.499, 0.3335, 0.0533], ["Ga", 0.6668, 0.6658, 0.0543], ["Ga", 0.834, 0.0005, 0.0546], ["Ga", 0.6662, 0.1659, 0.0539], ["Ga", 0.8336, 0.5007, 0.0539], ["Ga", 0.9998, 0.8329, 0.0536], ["Ga", 0.9997, 0.3328, 0.0538], ["N", 0.0, 0.5, 0.0673], ["N", 0.1667, 0.8333, 0.0673], ["N", 0.0, 0.0, 0.0673], ["N", 0.1667, 0.3333, 0.0673], ["N", 0.3333, 0.6667, 0.0673], ["N", 0.3333, 0.1667, 0.0673], ["N", 0.5, 0.5, 0.0673], ["N", 0.6667, 0.8333, 0.0673], ["N", 0.5, 0.0, 0.0673], ["N", 0.6667, 0.3333, 0.0673], ["N", 0.8333, 0.6667, 0.0673], ["N", 0.8333, 0.1667, 0.0673], ["Ga", 0.0, 0.5, 0.108], ["Ga", 0.1667, 0.8333, 0.108], ["Ga", 0.0, 0.0, 0.108], ["Ga", 0.1667, 0.3333, 0.108], ["Ga", 0.3333, 0.6667, 0.108], ["Ga", 0.3333, 0.1667, 0.108], ["Ga", 0.5, 0.5, 0.108], ["Ga", 0.6667, 0.8333, 0.108], ["Ga", 0.5, 0.0, 0.108], ["Ga", 0.6667, 0.3333, 0.108], ["Ga", 0.8333, 0.6667, 0.108], ["Ga", 0.8333, 0.1667, 0.108], ["N", 0.1667, 0.6667, 0.1213], ["N", 0.3333, 1.0, 0.1213], ["N", 0.1667, 0.1667, 0.1213], ["N", 0.3333, 0.5, 0.1213], ["N", 0.5, 0.8333, 0.1213], ["N", 0.5, 0.3333, 0.1213], ["N", 0.6667, 0.6667, 0.1213], ["N", 0.8333, 1.0, 0.1213], ["N", 0.6667, 0.1667, 0.1213], ["N", 0.8333, 0.5, 0.1213], ["N", 0.0, 0.8333, 0.1213], ["N", 1.0, 0.3333, 0.1213], ["Ga", 0.1667, 0.6667, 0.162], ["Ga", 0.3333, 1.0, 0.162], ["Ga", 0.1667, 0.1667, 0.162], ["Ga", 0.3333, 0.5, 0.162], ["Ga", 0.5, 0.8333, 0.162], ["Ga", 0.5, 0.3333, 0.162], ["Ga", 0.6667, 0.6667, 0.162], ["Ga", 0.8333, 1.0, 0.162], ["Ga", 0.6667, 0.1667, 0.162], ["Ga", 0.8333, 0.5, 0.162], ["Ga", 0.0, 0.8333, 0.162], ["Ga", 1.0, 0.3333, 0.162], ["N", 0.0, 0.5, 0.1753], ["N", 0.1667, 0.8333, 0.1753], ["N", 0.0, 0.0, 0.1753], ["N", 0.1667, 0.3333, 0.1753], ["N", 0.3333, 0.6667, 0.1753], ["N", 0.3333, 0.1667, 0.1753], ["N", 0.5, 0.5, 0.1753], ["N", 0.6667, 0.8333, 0.1753], ["N", 0.5, 0.0, 0.1753], ["N", 0.6667, 0.3333, 0.1753], ["N", 0.8333, 0.6667, 0.1753], ["N", 0.8333, 0.1667, 0.1753], ["Ga", 0.0, 0.5, 0.216], ["Ga", 0.1667, 0.8333, 0.216], ["Ga", 0.0, 0.0, 0.216], ["Ga", 0.1667, 0.3333, 0.216], ["Ga", 0.3333, 0.6667, 0.216], ["Ga", 0.3333, 0.1667, 0.216], ["Ga", 0.5, 0.5, 0.216], ["Ga", 0.6667, 0.8333, 0.216], ["Ga", 0.5, 0.0, 0.216], ["Ga", 0.6667, 0.3333, 0.216], ["Ga", 0.8333, 0.6667, 0.216], ["Ga", 0.8333, 0.1667, 0.216], ["N", 0.1667, 0.6667, 0.2293], ["N", 0.3333, 1.0, 0.2293], ["N", 0.1667, 0.1667, 0.2293], ["N", 0.3333, 0.5, 0.2293], ["N", 0.5, 0.8333, 0.2293], ["N", 0.5, 0.3333, 0.2293], ["N", 0.6667, 0.6667, 0.2293], ["N", 0.8333, 1.0, 0.2293], ["N", 0.6667, 0.1667, 0.2293], ["N", 0.8333, 0.5, 0.2293], ["N", 0.0, 0.8333, 0.2293], ["N", 1.0, 0.3333, 0.2293], ["H", 0.3333, 1.0, 0.2505], ["H", 0.1667, 0.1667, 0.2505], ["H", 0.3333, 0.5, 0.2505], ["H", 0.5, 0.8333, 0.2505], ["H", 0.6667, 0.6667, 0.2505], ["H", 0.6667, 0.1667, 0.2505], ["H", 0.8333, 0.5, 0.2505], ["H", 0.0, 0.8333, 0.2505], ["H", 1.0, 0.3333, 0.2505], ["Nb", 0.0683, 0.199, 0.8953], ["Be", 0.6765, 0.7637, 0.6519], ["O", 0.5396, 0.5377, 0.9597], ["Nb", 0.4348, 0.3091, 0.6948], ["O", 0.801, 0.8942, 0.6705], ["O", 0.9224, 0.6636, 0.6166], ["Be", 0.8326, 0.046, 0.8184], ["Be", 0.1608, 0.1548, 0.7363], ["O", 0.8494, 0.7328, 0.8658], ["O", 0.3154, 0.6621, 0.9619], ["O", 0.7868, 0.5783, 0.7637], ["O", 0.6096, 0.1838, 0.8336], ["O", 0.3161, 0.5352, 0.7189], ["Nb", 0.1476, 0.515, 0.7303], ["Be", 0.6791, 0.6994, 0.9524], ["O", 0.0819, 0.6516, 0.815], ["Be", 0.736, 0.5542, 0.6764], ["Nb", 0.35, 0.8224, 0.9373], ["O", 0.8634, 0.0477, 0.9054], ["O", 0.8962, 0.2293, 0.8281], ["O", 0.0435, 0.334, 0.7104], ["Be", 0.6003, 0.2013, 0.7382], ["Be", 0.6189, 0.4854, 0.637], ["O", 0.9995, 0.0521, 0.7385], ["O", 0.3086, 0.6288, 0.7967], ["O", 0.5971, 0.0739, 0.7534], ["O", 0.1989, 0.2123, 0.919], ["O", 0.4785, 0.8547, 0.9105], ["O", 0.0442, 0.9934, 0.8867], ["O", 0.1813, 0.3549, 0.811], ["O", 0.5132, 0.7781, 0.7637], ["O", 0.7703, 0.788, 0.9229], ["O", 0.482, 0.1663, 0.7148], ["O", 0.1042, 0.4428, 0.7652], ["Be", 0.2515, 0.3612, 0.8393], ["O", 0.2018, 0.1865, 0.767], ["Be", 0.0762, 0.4108, 0.6365], ["O", 0.2031, 0.8894, 0.7186], ["O", 0.9993, 0.2593, 0.652], ["O", 0.5065, 0.9682, 0.6211], ["Be", 0.7693, 0.4327, 0.7683], ["O", 0.2421, 0.7081, 0.748], ["Be", 0.9177, 0.1348, 0.6326], ["O", 0.7843, 0.1179, 0.6197], ["Nb", 0.1323, 0.4893, 0.9402], ["O", 0.2788, 0.9566, 0.9177], ["O", 0.3246, 0.8838, 0.6636], ["Nb", 0.8248, 0.9782, 0.9437], ["Be", 0.3636, 0.838, 0.6318], ["O", 0.2999, 0.1308, 0.9609], ["O", 0.0326, 0.0888, 0.6803], ["O", 0.9086, 0.7379, 0.8084], ["O", 0.6635, 0.8411, 0.6229], ["O", 0.6706, 0.3353, 0.963], ["Be", 0.9164, 0.6974, 0.7773], ["O", 0.9773, 0.9936, 0.9616], ["O", 0.1054, 0.7821, 0.8612], ["Be", 0.0377, 0.098, 0.771], ["Be", 0.3234, 0.2206, 0.9342], ["Be", 0.2281, 0.4665, 0.7865], ["O", 0.9166, 0.4766, 0.852], ["O", 0.3286, 0.3658, 0.6684], ["Be", 0.8431, 0.6873, 0.9282], ["O", 0.8123, 0.1176, 0.9625], ["O", 0.1943, 0.8444, 0.9631], ["Nb", 0.6185, 0.4344, 0.9396], ["Be", 0.8982, 0.7038, 0.6459], ["O", 0.1444, 0.2702, 0.8621], ["Be", 0.4005, 0.4876, 0.7368], ["Be", 0.1239, 0.7436, 0.7361], ["Nb", 0.8572, 0.9833, 0.7074], ["O", 0.4653, 0.3042, 0.921], ["O", 0.7875, 0.5817, 0.707], ["O", 0.0234, 0.8678, 0.6544], ["Be", 0.9196, 0.5814, 0.696], ["O", 0.9964, 0.7551, 0.9186], ["Nb", 0.2156, 0.7327, 0.7884], ["O", 0.4736, 0.9576, 0.9627], ["Be", 0.2473, 0.9839, 0.9491], ["Nb", 0.9284, 0.6551, 0.839], ["Nb", 0.8057, 0.8694, 0.877], ["Nb", 0.5957, 0.9173, 0.7385], ["Be", 0.514, 0.8408, 0.8804], ["O", 0.5833, 0.4085, 0.6701], ["O", 0.6997, 0.4179, 0.6212], ["O", 0.4891, 0.4928, 0.6222], ["O", 0.7982, 0.6585, 0.9614], ["Nb", 0.3652, 0.5464, 0.6445], ["O", 0.8505, 0.9816, 0.847], ["O", 0.8888, 0.567, 0.664], ["O", 0.4594, 0.332, 0.7945], ["O", 0.3492, 0.6895, 0.6223], ["O", 0.361, 0.4704, 0.7683], ["Nb", 0.2165, 0.971, 0.6447], ["O", 0.0674, 0.7546, 0.7661], ["O", 0.5024, 0.4407, 0.7236], ["Be", 0.6497, 0.975, 0.6254], ["O", 0.8258, 0.3862, 0.7924], ["O", 0.5134, 0.6751, 0.6638], ["Nb", 0.1134, 0.8729, 0.8937], ["O", 0.5629, 0.6338, 0.8038], ["O", 0.3575, 0.9123, 0.8004], ["O", 0.1901, 0.4896, 0.6647], ["O", 0.4693, 0.8998, 0.856], ["O", 0.7629, 0.0745, 0.7116], ["O", 0.2731, 0.1109, 0.6194], ["O", 0.2427, 0.243, 0.7119], ["O", 0.9565, 0.0983, 0.7961], ["Nb", 0.3633, 0.9736, 0.6997], ["O", 0.9754, 0.037, 0.6244], ["Nb", 0.8023, 0.3319, 0.8281], ["Be", 0.3316, 0.3181, 0.7782], ["O", 0.6174, 0.7897, 0.8758], ["O", 0.227, 0.8453, 0.6188], ["Be", 0.9548, 0.9689, 0.6554], ["O", 0.7469, 0.5364, 0.9139], ["O", 0.4664, 0.8846, 0.7098], ["O", 0.3226, 0.1011, 0.675], ["O", 0.4075, 0.428, 0.8452], ["O", 0.6925, 0.3546, 0.7425], ["O", 0.0493, 0.3464, 0.912], ["Be", 0.8724, 0.5076, 0.6316], ["Be", 0.0262, 0.2416, 0.8111], ["Be", 0.4559, 0.6465, 0.784], ["O", 0.7204, 0.4911, 0.8318], ["O", 0.1852, 0.381, 0.9623], ["O", 0.6704, 0.8262, 0.9651], ["O", 0.2007, 0.6529, 0.9178], ["O", 0.6696, 0.9816, 0.8105], ["O", 0.9998, 0.492, 0.9622], ["Be", 0.7187, 0.5096, 0.7342], ["O", 0.7219, 0.8393, 0.7289], ["O", 0.1965, 0.4063, 0.6177], ["Nb", 0.523, 0.9926, 0.8233], ["Nb", 0.5475, 0.4772, 0.8193], ["Nb", 0.1321, 0.2947, 0.6819], ["O", 0.73, 0.6499, 0.6507], ["O", 0.0411, 0.604, 0.7155], ["O", 0.9784, 0.4581, 0.6217]]}, "definitions": "The barrier for holes is the channel's valence edge less the insulator's, and that for electrons is the insulator's conduction edge less the channel's. By our own rule, the glass's valence edge passes over one filled level for every 20 anions, which in oxides usually puts it 0.2 to 0.7 eV under the highest, and with nitrogen can put it further. Its conduction edge passes over up to as many empty levels that are spread over fewer than ten atoms.", "run_times": ["r²SCAN and HSE06 on the channel's crystal (4 atoms): 11 s on 16 vCPUs (Intel Xeon).", "melt, quench and vibrations of the glass with PET-MAD, 6 runs (117 atoms): 2,895 to 3,634 s each on 4 vCPUs (AMD EPYC).", "r²SCAN relaxation of the glass in the DFT code, 6 runs (117 atoms): 125 to 491 s each on 16 vCPUs (AMD EPYC).", "levels of the glass in the DFT code, once with HSE06 and twice with dielectric-dependent PBE0, 6 runs (117 atoms): 231 to 994 s each on 16 vCPUs (AMD EPYC, Intel Xeon).", "melt and quench of the insulator on the channel with PET-MAD, 10 runs (307 atoms): 1,601 to 3,157 s each on 16 vCPUs (AMD EPYC).", "r²SCAN relaxation of the stack in the DFT code, 10 runs (397 atoms): 401 to 808 s each on 16 vCPUs (AMD EPYC)."]}